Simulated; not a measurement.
{"formula": "Ag2AlF6", "space_group": "P2_1/c", "property": "Bader charges", "method": {"name": "r²SCAN, with Bader's analysis of the density", "program": "our DFT code", "known_error": "In our tests on over 100 crystals, our DFT code's and VASP's mean charges of an element differed by 0.01 e in the median, and by about 0.3 e at most, in perchlorates, where our DFT code's match a calculation with all the electrons."}, "notes": ["A Bader charge is not an oxidation state: in a salt it's usually smaller, and in an alloy it also counts how the atoms share the space.", "Our own script averages the atoms' charges, and gives any maximum of the density on a bond between two like atoms of a non-metal or metalloid to those atoms.", "Electrons between the atoms, as in an electride, count as an atom's unless the density has a maximum there.", "The remaining notes are on the crystal's structure and ground state.", "Without a U, r²SCAN can turn an insulating oxide or halide with moments into a metal.", "r²SCAN can give a metal moments that are too large, or that the real one lacks, and can choose the wrong order."], "caution": "The crystal's structure or ground state is in some doubt; see the notes after the results.", "structure": {"cell": {"a": 5.518, "b": 5.588, "c": 9.699, "beta": 122.45}, "sites": [["Ag", "4e", 0.3162, 0.0843, 0.7884], ["Al", "2a", 0, 0, 0], ["F", "4e", 0.024, 0.1025, 0.1874], ["F", "4e", 0.2357, 0.7464, 0.6098], ["F", "4e", 0.3113, 0.1766, 0.053]], "relaxed_in": "r²SCAN", "starting_structure": "a calculated one from the Alexandria database"}, "values": {"mean_charges_e": {"Ag": 1.09, "Al": 2.63, "F": -0.8}, "mean_basin_volumes_Å3": {"Ag": 17.3, "Al": 3.0, "F": 13.9}}, "ground_state": {"method": "r²SCAN", "program": "our DFT code", "energy_above_hull_meV_per_atom": 42, "magnetic_order": "ferromagnetic", "kind_of_order_is_decided_in_this_method": false}, "notes_on_the_results": {"notes": ["The basins leave out 4% of the cell, where the density is under 0.001 electrons per bohr³.", "The remaining notes are on the crystal's structure and ground state.", "The magnetic order is undecided, since the lowest states are too close to rank with confidence."]}, "run_times": {"this_property": ["Our DFT code, r²SCAN single point with Bader charges (18 atoms, 360 k-points, spin-polarised): 51 s on 16 vCPUs (AMD EPYC)."]}}